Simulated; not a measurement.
{"formula": "Sr2BiMnSe5", "space_group": "Cmc2_1", "property": "magnetic ground state among collinear orders", "method": {"name": "r²SCAN+rVV10", "program": "dft", "known_error": "On metals of V to Ni other than oxides and halides in our tests, it told rightly whether a magnet has a net moment or is an antiferromagnet in 82 of 96, made strong magnets' net moments 14% too large on average, and gave moments to 13 of 22 that have no magnetic order. Its competing phases and elements may have used any of our builds. Put on one zero, their energies agreed within 0.13 meV per atom in nine of ten, but about one magnetic run in fifty ended in another state."}, "notes": ["The moments are spins alone, and a site's is that within a sphere whose radius is about 0.4 of its atom's shortest bond.", "A label such as Se1 counts that element's sites, in the structure's order.", "The values with spin–orbit coupling rest on a further run, with no atom moved and the spins started along c. All the others leave it out.", "The polarisation is averaged over about 0.1 eV.", "Without a U, r²SCAN+rVV10 can turn an insulating sulfide or selenide with moments into a metal, as r²SCAN did GaV₄S₈ in our tests, though most such metals had no gap in HSE06 either.", "r²SCAN+rVV10 can give a metal moments that are too large, or that the real one lacks, and can choose the wrong order."], "caution": "Some of these results are doubtful; see the notes after them.", "values": {"magnetic_order": "ferromagnetic", "kind_of_order_is_decided_in_this_method": false, "net_moment_μB_per_formula_unit": 4.0, "magnetisation_T": 0.19, "site_moments_μB": {"Mn": 3.81, "Se1": -0.09, "Se2": -0.03, "Se5": -0.07}, "spin_polarisation_at_fermi_level_percent": 100, "whole_band_gap_of_the_insulating_spin_eV": 1.92, "with_spin_orbit": {"sizes_of_spin_moments_μB": {"Mn": 3.81}, "net_spin_moment_μB_per_formula_unit": 4.0}, "without_it_on_the_same_k_points": {"sizes_of_spin_moments_μB": {"Mn": 3.81}, "net_spin_moment_μB_per_formula_unit": 4.0}, "list_of_orders": [{"order": "parallel spins", "energy_meV_per_magnetic_atom": 0}, {"order": "spins opposed in none of the Mn–Mn pairs at 4.18 Å, none at 6.65 Å and all at 9.38 Å", "energy_meV_per_magnetic_atom": 2.1}, {"order": "spins opposed in none of the Mn–Mn pairs at 4.18 Å, 1/4 at 6.65 Å and all at 9.38 Å", "energy_meV_per_magnetic_atom": 11.8}, {"order": "spins opposed in none of the Mn–Mn pairs at 4.18 Å, half at 6.65 Å and none at 9.38 Å", "energy_meV_per_magnetic_atom": 21}, {"order": "spins opposed in all of the Mn–Mn pairs at 4.18 Å, all at 6.65 Å and half at 9.38 Å", "energy_meV_per_magnetic_atom": 46}]}, "structure": {"cell": {"a": 4.18, "b": 18.279, "c": 12.777}, "sites": [["Sr", "4a", 0, 0.1147, 0], ["Sr", "4a", 0, 0.1237, 0.3523], ["Bi", "4a", 0, 0.201, 0.6536], ["Mn", "4a", 0, 0.4494, 0.2636], ["Se", "4a", 0, 0.0227, 0.671], ["Se", "4a", 0, 0.2899, 0.9988], ["Se", "4a", 0, 0.3198, 0.3218], ["Se", "4a", 0, 0.3496, 0.6752], ["Se", "4a", 0, 0.4931, 0.9314]], "relaxed_in": "r²SCAN+rVV10", "starting_structure": "a calculated one from the Alexandria database"}, "ground_state": {"method": "r²SCAN+rVV10", "program": "dft", "energy_above_hull_meV_per_atom": 55}, "notes_on_the_results": {"notes": ["By their coarse meshes of k-points, the list's energies can be several meV off.", "The magnetic order is undecided, since the lowest states are too close to rank with confidence. One of them has opposed spins and no net moment, and the values are for another.", "This is the lowest state found from ten collinear starts. The list's distances and energies, per Mn, are from rougher runs with fewer k-points, on the structure relaxed from parallel spins. With the full k-points, and relaxed only where that promised a gain, the best other state lies 3.5 meV per Mn higher. The list leaves out further states, from +23 up.", "It is a half-metal, with its gap in the minority spin."]}}